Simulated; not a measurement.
{"molecule": "RuMeF", "what": "The cross section and rate for the ionisation of fluoro(methyl)ruthenium by electrons, with its polarisability, in the gas", "formula": "CH3FRu", "ligands": {"Me": "methyl"}, "about": "Each species is calculated as one molecule in vacuum, in its lowest form found. Molecules are chosen to fill series, and some have never been made.", "series": ["The ions of MMeF, in the gas", "The ions of RuFX, in the gas", "The ions of RuMeX, in the gas", "The ions of RuMe₂₋ₙFₙ, in the gas", "The ions of RuMeFₙ, in the gas"], "method": {"structure": "The lowest form found of the neutral, a quintet, from starts that the learned potential OrbMol-v2 proposed. It was relaxed in ωB97X-D3(BJ), in PySCF.", "cross_section": "The binary-encounter-Bethe (BEB) model of Kim and Rudd (Phys. Rev. A 50, 3954), a formula with no fitted constant, on the binding and kinetic energies of Hartree–Fock orbitals from PySCF 2.15.1. Those are in def2-TZVP. The level with the largest share (95%) of the orbital that ωB97X-D3(BJ)'s ion lacks is moved to ωB97M-V's vertical ionisation energy, as is any that lies above that, and the others keep Hartree–Fock's energies, which are often too deep. The rates depend strongly on those levels, so they're rougher than the peak. It's the total over all the ions that a collision gives, but leaves out excitation followed by autoionisation. Orbitals of like energies are listed together. Atoms beyond Ne have that basis uncontracted, and SBKJC core potentials, after Huo and Kim (Chem. Phys. Lett. 319, 576). Ionisation from those cores is left out.", "on_G₀W₀'s_levels": "The same sum, on ωB97X-D3(BJ)'s orbitals in that basis, with their binding energies from PySCF's G₀W₀ (density-fitted, by analytic continuation), and with no level moved. Each estimates a band of the photoelectron spectrum, without spin–orbit coupling, though beyond about 20 eV a real band often breaks up into satellites. Levels that DFT puts deeper than 40 eV only keep DFT's energies, and are marked so. A level's make-up is Löwdin's, in the free atoms' orbitals. Each spin has levels of its own, which only roughly stand for the ion's multiplets.", "dipole_and_polarisability": "ωB97M-V without its VV10 term, in PySCF, with all electrons in x2c-TZVPPall and diffuse functions. The polarisability is the electronic part alone, from the dipole in small static fields."}, "checks_against_measurements": ["On 1 measured peak cross section of a transition metal's compound, BEB on Hartree–Fock's levels is off by 0.30 Å² (2.0%), but that is too few to judge. BEB on G₀W₀'s levels is off by 9.7%.", "The rates, and the cross sections away from the peak, aren't checked.", "On 23 measured first photoelectron bands of transition metals' compounds (mostly closed shells), G₀W₀ is off by a mean of 0.25 eV (2.6%) and at most 0.7 eV, which passes the limit of 5% that was set beforehand. Their deeper levels aren't checked.", "On 16 measured polarisabilities (of hydrides, halides, three metallocenes and OsO4), ωB97M-V is off by a mean of 0.31 Å³ (3.6%), which passes the limit of 6% that was set beforehand, as do its trends. It had no case like this one, so this counts as unchecked."], "doubts": ["Some of these results are doubtful; see the notes after them."], "vertical_ionisation_energy_eV": {"ωB97M-V": 9.25, "PBE0-D3(BJ)": 9.29, "r²SCAN-D4": 9.18, "B2GP-PLYP-D3(BJ)": 9.47, "CCSD(T)": 9.48}, "Hartree–Fock_orbitals_[binding_eV,kinetic_eV,electrons]": [[9.5, 28.5, 1, "moved to the ionisation energy"], [11.1, 39.0, 1], [11.7, 69.2, 1], [12.8, 70.0, 1], [13.5, 65.4, 2], [14.4, 70.4, 1], [14.6, 29.5, 2], [15.0, 53.2, 2], [15.0, 73.4, 2], [15.6, 65.5, 1], [16.2, 77.5, 1], [17.2, 67.3, 2], [17.9, 73.2, 1], [24.8, 33.4, 2], [39.8, 105.6, 2], [57.8, 60.8, 3], [65.8, 60.2, 3], [86.0, 37.6, 1], [92.6, 37.2, 1], [304.5, 435.9, 2], [712.8, 1013.4, 2]], "BEB_cross_section_Å²": {"10 eV": 0.0635, "12 eV": 0.285, "15 eV": 0.886, "20 eV": 2.67, "30 eV": 5.34, "50 eV": 7.67, "70 eV": 8.36, "100 eV": 8.43, "200 eV": 7.13, "500 eV": 4.42, "1000 eV": 2.75}, "its_peak": {"eV": 87, "Å²": 8.48}, "BEB_rate_coefficient_for_Maxwellian_electrons_m³_per_s": {"kT = 2 eV": {"value": 1.7e-16, "with_the_methods'_highest_and_lowest_ionisation_energies": [1.5e-16, 1.7e-16]}, "kT = 3 eV": {"value": 1.4e-15, "with_the_methods'_highest_and_lowest_ionisation_energies": [1.3e-15, 1.4e-15]}, "kT = 5 eV": {"value": 9.6e-15, "with_the_methods'_highest_and_lowest_ionisation_energies": [9.4e-15, 9.7e-15]}, "kT = 10 eV": {"value": 5.3e-14, "with_the_methods'_highest_and_lowest_ionisation_energies": [5.2e-14, 5.3e-14]}}, "on_G₀W₀'s_levels": {"G₀W₀_levels_[binding_eV,kinetic_eV,electrons,make-up]": [[9.1, 33.9, 1, "43% C 2p, 29% Ru 5s"], [9.6, 67.4, 1, "99% Ru 4d"], [10.3, 47.7, 1, "58% C 2p"], [10.8, 74.4, 1, "54% Ru 4d, 29% F 2p"], [11.2, 78.7, 1, "59% Ru 4d, 29% F 2p"], [11.6, 68.0, 1, "36% F 2p, 34% Ru 4d"], [11.6, 68.9, 1, "99% Ru 4d"], [12.4, 69.7, 1, "96% Ru 4d"], [13.1, 74.5, 2, "86% F 2p"], [13.9, 29.5, 2, "53% C 2p, 34% H 1s"], [13.9, 50.5, 2, "40% F 2p, 32% C 2p"], [14.4, 74.6, 1, "72% F 2p"], [14.7, 54.2, 2, "38% Ru 4d, 30% F 2p"], [15.3, 73.3, 1, "56% F 2p, 32% Ru 4d"], [21.8, 34.3, 2, "52% C 2s, 41% H 1s"], [34.3, 107.2, 2, "94% F 2s"], [52.8, 60.8, 3, "99% Ru 4p", "DFT's"], [56.1, 60.6, 3, "99% Ru 4p", "DFT's"], [76.6, 37.6, 1, "98% Ru 4s", "DFT's"], [79.5, 37.6, 1, "98% Ru 4s", "DFT's"], [278.9, 435.5, 2, "99% C 1s", "DFT's"], [671.9, 1012.9, 2, "100% F 1s", "DFT's"]], "BEB_cross_section_Å²": {"10 eV": 0.0887, "12 eV": 0.505, "15 eV": 1.62, "20 eV": 3.9, "30 eV": 6.96, "50 eV": 9.48, "70 eV": 10.2, "100 eV": 10.2, "200 eV": 8.45, "500 eV": 5.18, "1000 eV": 3.2}, "its_peak": {"eV": 82, "Å²": 10.3}, "BEB_rate_coefficient_for_Maxwellian_electrons_m³_per_s": {"kT = 2 eV": 2.8e-16, "kT = 3 eV": 2.2e-15, "kT = 5 eV": 1.4e-14, "kT = 10 eV": 7.1e-14}, "agreement": "Its first level, at 9.08 eV, is 3% below ωB97M-V's vertical ionisation energy without its spin–orbit shift. Its peak is 21% above that on Hartree–Fock's levels, and its rate at kT = 3 eV is 59% above theirs."}, "in_ωB97M-V": {"dipole_moment_D": 2.15, "mean_polarisability_Å³": 7.54}, "atoms_in_ωB97X-D3(BJ)_Å": "Ru 0.000 0.000 0.000; C -0.538 0.860 -1.811; H -1.546 1.288 -1.766; H -0.525 0.116 -2.616; H 0.154 1.665 -2.089; F 0.569 -1.200 1.381", "notes_on_the_results": {"doubts": ["In the reference determinant of CCSD(T), RuMeF⁺ at the neutral's structure is a mixture of spins (⟨S²⟩ is 4.14, against 3.75 for a pure quartet), which makes CCSD(T) and B2GP-PLYP-D3(BJ) less sure."]}, "run_times": ["ωB97X-D3(BJ) relaxations of a neutral species, with its vibrations, and its single points in four functionals and with spin–orbit coupling, and its ions at that structure, its Hartree–Fock orbitals and its dipole in small fields, in PySCF (6 atoms): 644 s on 4 vCPUs (Intel Xeon).", "ωB97X-D3(BJ) single points of a neutral and its cation, with the neutral's Hartree–Fock orbitals and G0W0 levels, in PySCF (6 atoms): 39 s on 4 vCPUs (Intel Xeon)."]}